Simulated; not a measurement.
{"material": "amorphous Si₀.₉B₀.₁O₁.₉₅ on InAs", "family": "amorphous insulators on silicon, germanium and other cubic channels", "design": {"channel": "InAs", "host": "Si", "guest": "B", "share": 0.1, "nitrogen": 0}, "what": "one cell of amorphous Si₀.₉B₀.₁O₁.₉₅", "formula": "B4O78Si36", "method": "Quenched from the melt with the learned potential PET-MAD, which also gave the vibrations, and relaxed with its cell in r²SCAN (our DFT code). The gap with vibrations is from one snapshot, so its difference from the gap at rest is noisy. A gap is at Γ. It passes over one filled level for every 20 anions, and up to as many empty ones that are spread over fewer than ten atoms. The optical permittivity is from r²SCAN in VASP.", "check_against_measurements": {"summary": "This method failed its check, against internal photoemission from one group on 12 channels and photoemission from seven groups on silicon. Between channels, a change in the insulator's conduction edge over the channel's valence edge was 0.68 eV off (root mean square), where 0.5 was allowed and predicting no change gives 0.70. A change of insulator was 0.69 eV off for electrons, against 0.64, and 0.87 for holes, against 0.92. Without silica, both were about twice as far off as predicting no change. Against internal photoemission, the conduction edges of insulators other than silica lay 0.5 eV too low on silicon, on average, and 0.5 eV too high on germanium. Barriers for holes were 0.7 eV too high on average, and Al₂O₃'s and HfO₂'s on silicon 0.9 to 2.3 eV too high. Nine of the alloy channels weren't compared, SiGe among them. The channel's gap, which the barrier for electrons subtracts, is unchecked, as are the density, the permittivity and the bonds.", "properties": {}}, "caveats": ["By our own rule, a cell is partly crystallised if its cations' strongest Bragg peak is over half a perfect crystal's. Glassy ones have 0.15 to 0.4 of it, and some lie between.", "The hybrid's gaps of these glasses can miss those of real films by about 2 eV either way. Silica's is 9.9 eV against a measured 8.9 (Afanas'ev and Stesmans, 2000)."], "quench_ps": 13.8, "partly_crystallised": false, "density_g_cm3": 2.162, "optical_permittivity_zz": 2.096, "gap_ev": {"r2scan": 6.351, "hse06": 7.469, "dielectric_dependent_pbe0": 10.619, "dielectric_dependent_pbe0_with_vibrations": 10.088}, "cations": {"B": {"anions_around": 3.0, "median_bond_angstrom": 1.369}, "Si": {"anions_around": 4.0, "median_bond_angstrom": 1.619}}, "largest_force_left_ev_angstrom": 0.024, "structure_from_learned_potential": {"lattice_angstrom": [[12.123, 0.0, 0.0], [0.0, 12.123, 0.0], [0.0, 0.0, 12.123]], "sites_fractional": [["O", 0.3921, 0.0813, 0.3245], ["Si", 0.1995, 0.6546, 0.7225], ["O", 0.5363, 0.0568, 0.4757], ["O", 0.7351, 0.455, 0.0764], ["Si", 0.1755, 0.36, 0.59], ["O", 0.0491, 0.354, 0.552], ["Si", 0.5832, 0.1579, 0.1505], ["O", 0.0151, 0.4609, 0.3716], ["O", 0.1994, 0.0593, 0.4119], ["B", 0.7876, 0.7047, 0.9579], ["O", 0.2653, 0.3621, 0.2759], ["O", 0.1545, 0.9664, 0.9238], ["O", 0.4422, 0.4478, 0.5488], ["O", 0.9732, 0.4355, 0.8123], ["O", 0.5014, 0.6974, 0.3341], ["O", 0.9734, 0.9623, 0.0512], ["O", 0.9218, 0.7016, 0.5578], ["O", 0.1437, 0.5359, 0.217], ["Si", 0.8716, 0.113, 0.7867], ["Si", 0.685, 0.0373, 0.9496], ["O", 0.3271, 0.0501, 0.0245], ["O", 0.6518, 0.1284, 0.0408], ["O", 0.6441, 0.4096, 0.5811], ["O", 0.4802, 0.7176, 0.8595], ["O", 0.3564, 0.9937, 0.8193], ["Si", 0.268, 0.4903, 0.2405], ["Si", 0.3792, 0.6734, 0.3838], ["O", 0.0859, 0.1602, 0.9931], ["Si", 0.2149, 0.1162, 0.5328], ["B", 0.8468, 0.1839, 0.4266], ["O", 0.4896, 0.2434, 0.572], ["Si", 0.3493, 0.7378, 0.8862], ["O", 0.2835, 0.2599, 0.0061], ["B", 0.5487, 0.7971, 0.3094], ["Si", 0.5361, 0.3577, 0.5229], ["O", 0.7594, 0.6225, 0.2106], ["O", 0.0779, 0.7794, 0.425], ["Si", 0.01, 0.3418, 0.4264], ["O", 0.9948, 0.9044, 0.5701], ["Si", 0.1045, 0.4426, 0.8176], ["O", 0.6434, 0.8038, 0.2505], ["O", 0.9024, 0.0888, 0.4599], ["O", 0.5717, 0.9921, 0.8916], ["Si", 0.7295, 0.4945, 0.9492], ["O", 0.8842, 0.2445, 0.7725], ["Si", 0.7471, 0.4924, 0.5808], ["O", 0.515, 0.0735, 0.6965], ["Si", 0.8633, 0.8828, 0.0631], ["O", 0.4599, 0.1913, 0.1126], ["Si", 0.509, 0.0235, 0.3483], ["Si", 0.5655, 0.6637, 0.9492], ["O", 0.9678, 0.0537, 0.8559], ["O", 0.3018, 0.5744, 0.6863], ["O", 0.6069, 0.5398, 0.9174], ["O", 0.7655, 0.3945, 0.8707], ["Si", 0.4754, 0.0574, 0.8224], ["Si", 0.2877, 0.9638, 0.9316], ["O", 0.1292, 0.5741, 0.8037], ["O", 0.0852, 0.2618, 0.3492], ["O", 0.4981, 0.657, 0.0659], ["O", 0.3297, 0.5599, 0.3346], ["O", 0.7562, 0.0882, 0.8486], ["Si", 0.6826, 0.3021, 0.3214], ["O", 0.2639, 0.7532, 0.7861], ["O", 0.2578, 0.9402, 0.2283], ["O", 0.5864, 0.063, 0.2465], ["O", 0.786, 0.7371, 0.393], ["O", 0.4502, 0.1711, 0.8918], ["O", 0.8831, 0.0616, 0.665], ["O", 0.7556, 0.41, 0.2883], ["Si", 0.3668, 0.6331, 0.0826], ["Si", 0.9709, 0.0367, 0.5676], ["Si", 0.8616, 0.3749, 0.7798], ["O", 0.7568, 0.9506, 0.0203], ["O", 0.818, 0.523, 0.4676], ["O", 0.1315, 0.3807, 0.9325], ["O", 0.8279, 0.4338, 0.6666], ["O", 0.498, 0.8908, 0.3448], ["O", 0.3365, 0.0742, 0.5757], ["Si", 0.2486, 0.8088, 0.2433], ["Si", 0.4666, 0.1117, 0.5777], ["O", 0.8141, 0.5983, 0.9332], ["Si", 0.3416, 0.5318, 0.5667], ["Si", 0.0182, 0.5348, 0.2625], ["O", 0.8444, 0.8306, 0.188], ["O", 0.172, 0.3748, 0.7224], ["O", 0.2188, 0.1521, 0.2204], ["O", 0.3415, 0.5121, 0.1316], ["O", 0.3331, 0.8441, 0.9649], ["O", 0.0942, 0.0906, 0.589], ["O", 0.6373, 0.2654, 0.2031], ["O", 0.8714, 0.7761, 0.9814], ["O", 0.1192, 0.7782, 0.2353], ["O", 0.9259, 0.4914, 0.1774], ["O", 0.1226, 0.7193, 0.6316], ["Si", 0.8131, 0.6565, 0.4965], ["Si", 0.0458, 0.0356, 0.961], ["B", 0.0589, 0.7406, 0.3222], ["Si", 0.3813, 0.1713, 0.0081], ["O", 0.892, 0.286, 0.4387], ["O", 0.2974, 0.776, 0.363], ["O", 0.721, 0.6273, 0.5961], ["O", 0.3109, 0.6341, 0.9616], ["O", 0.7443, 0.192, 0.377], ["O", 0.234, 0.2482, 0.5472], ["O", 0.6778, 0.7374, 0.9625], ["Si", 0.031, 0.7769, 0.5501], ["Si", 0.1512, 0.2766, 0.0123], ["O", 0.3167, 0.7315, 0.1588], ["O", 0.5766, 0.3373, 0.3967], ["Si", 0.7637, 0.7469, 0.2594], ["Si", 0.792, 0.4938, 0.1904], ["Si", 0.2663, 0.0542, 0.2964], ["Si", 0.1699, 0.2725, 0.2471], ["O", 0.1117, 0.3142, 0.1348], ["O", 0.2331, 0.4629, 0.5264], ["O", 0.3786, 0.6483, 0.5131], ["O", 0.9842, 0.6582, 0.3024]]}, "structure_after_r2scan": {"lattice_angstrom": [[11.849, 0.135, 0.238], [0.135, 12.102, 0.376], [0.238, 0.376, 12.351]], "sites_fractional": [["O", 0.4025, 0.0774, 0.3364], ["Si", 0.1915, 0.6404, 0.7223], ["O", 0.5504, 0.0526, 0.4819], ["O", 0.7351, 0.4657, 0.08], ["Si", 0.1795, 0.3529, 0.5895], ["O", 0.0519, 0.3598, 0.55], ["Si", 0.5891, 0.1515, 0.1532], ["O", 0.0192, 0.4578, 0.3601], ["O", 0.2047, 0.056, 0.4209], ["B", 0.7909, 0.7075, 0.9373], ["O", 0.2671, 0.3697, 0.2798], ["O", 0.1463, 0.9877, 0.9131], ["O", 0.4579, 0.4501, 0.5524], ["O", 0.9699, 0.3962, 0.7892], ["O", 0.5007, 0.6963, 0.3294], ["O", 0.9571, 0.9668, 0.0318], ["O", 0.9028, 0.7118, 0.5641], ["O", 0.1516, 0.5457, 0.2066], ["Si", 0.8624, 0.1199, 0.7845], ["Si", 0.6777, 0.0286, 0.9569], ["O", 0.3247, 0.0456, 0.0195], ["O", 0.6591, 0.1235, 0.0431], ["O", 0.6629, 0.3898, 0.5566], ["O", 0.4688, 0.7174, 0.8477], ["O", 0.3534, 0.0119, 0.8149], ["Si", 0.2749, 0.4997, 0.245], ["Si", 0.3763, 0.6745, 0.3855], ["O", 0.0815, 0.158, 0.0229], ["Si", 0.2215, 0.1106, 0.5365], ["B", 0.8489, 0.1862, 0.4352], ["O", 0.4905, 0.24, 0.5663], ["Si", 0.3347, 0.7348, 0.8839], ["O", 0.2835, 0.2587, 0.0128], ["B", 0.5527, 0.7964, 0.3139], ["Si", 0.5429, 0.353, 0.5139], ["O", 0.753, 0.6203, 0.217], ["O", 0.0692, 0.7678, 0.4257], ["Si", 0.0101, 0.3432, 0.4299], ["O", 0.0011, 0.9011, 0.5696], ["Si", 0.0983, 0.4188, 0.8101], ["O", 0.6449, 0.808, 0.2461], ["O", 0.9038, 0.09, 0.474], ["O", 0.5621, 0.9927, 0.9022], ["Si", 0.7318, 0.4977, 0.9516], ["O", 0.8295, 0.2456, 0.7444], ["Si", 0.7413, 0.4925, 0.5753], ["O", 0.5259, 0.0773, 0.7], ["Si", 0.8581, 0.8749, 0.0521], ["O", 0.4614, 0.1755, 0.1134], ["Si", 0.5219, 0.0177, 0.3603], ["Si", 0.5652, 0.6725, 0.9319], ["O", 0.9703, 0.1134, 0.8599], ["O", 0.3036, 0.5665, 0.689], ["O", 0.6074, 0.5447, 0.9169], ["O", 0.7691, 0.3889, 0.8902], ["Si", 0.4767, 0.0661, 0.824], ["Si", 0.2808, 0.9734, 0.9243], ["O", 0.1159, 0.5518, 0.7957], ["O", 0.0869, 0.2594, 0.3575], ["O", 0.5058, 0.6785, 0.0529], ["O", 0.3182, 0.5666, 0.3432], ["O", 0.7574, 0.0693, 0.8548], ["Si", 0.6834, 0.2978, 0.3147], ["O", 0.2442, 0.7354, 0.7905], ["O", 0.2646, 0.9521, 0.2339], ["O", 0.5985, 0.0563, 0.2529], ["O", 0.7903, 0.7373, 0.3841], ["O", 0.4528, 0.1775, 0.8922], ["O", 0.8922, 0.0494, 0.6808], ["O", 0.7614, 0.4045, 0.2839], ["Si", 0.376, 0.6495, 0.088], ["Si", 0.9755, 0.0325, 0.5763], ["Si", 0.8404, 0.3714, 0.7778], ["O", 0.7361, 0.9303, 0.0288], ["O", 0.8389, 0.525, 0.4795], ["O", 0.1184, 0.3676, 0.9312], ["O", 0.7933, 0.4624, 0.6906], ["O", 0.5111, 0.8846, 0.3674], ["O", 0.3447, 0.067, 0.5798], ["Si", 0.252, 0.8202, 0.2458], ["Si", 0.4758, 0.1074, 0.5803], ["O", 0.8199, 0.5987, 0.9242], ["Si", 0.3483, 0.5284, 0.5717], ["Si", 0.0225, 0.5401, 0.254], ["O", 0.8529, 0.8185, 0.176], ["O", 0.1773, 0.355, 0.7207], ["O", 0.2329, 0.1622, 0.2312], ["O", 0.3672, 0.5279, 0.1486], ["O", 0.3152, 0.8462, 0.9476], ["O", 0.099, 0.0849, 0.5973], ["O", 0.6398, 0.2596, 0.2011], ["O", 0.8726, 0.7764, 0.9679], ["O", 0.12, 0.7922, 0.2393], ["O", 0.9312, 0.5024, 0.171], ["O", 0.1155, 0.7059, 0.6292], ["Si", 0.8094, 0.6587, 0.4923], ["Si", 0.037, 0.0549, 0.9596], ["B", 0.0572, 0.7415, 0.3221], ["Si", 0.3831, 0.1667, 0.0103], ["O", 0.8898, 0.2878, 0.4527], ["O", 0.2963, 0.7819, 0.3643], ["O", 0.6945, 0.6236, 0.5679], ["O", 0.3072, 0.6393, 0.9782], ["O", 0.7519, 0.192, 0.3765], ["O", 0.2374, 0.2431, 0.5419], ["O", 0.6804, 0.7443, 0.924], ["Si", 0.0241, 0.7713, 0.5505], ["Si", 0.1476, 0.2743, 0.0247], ["O", 0.3248, 0.7484, 0.1604], ["O", 0.5715, 0.3352, 0.3863], ["Si", 0.7655, 0.7445, 0.2545], ["Si", 0.7943, 0.4972, 0.1884], ["Si", 0.2753, 0.0577, 0.3059], ["Si", 0.174, 0.2792, 0.2543], ["O", 0.1137, 0.3203, 0.1429], ["O", 0.243, 0.4594, 0.5326], ["O", 0.3792, 0.6472, 0.5131], ["O", 0.9863, 0.66, 0.2969]]}, "run_times": ["r²SCAN and HSE06 on the channel's crystal in our DFT code (8 atoms): 52 s on 16 vCPUs (AMD EPYC).", "melt, quench and vibrations of the glass with PET-MAD, 6 runs (118 atoms): 2,269 to 2,342 s each on 4 vCPUs (AMD EPYC).", "r²SCAN relaxation of the glass in our DFT code, 6 runs (118 atoms): 123 to 298 s each on 16 vCPUs (AMD EPYC).", "levels of the glass in our DFT code, once with HSE06 and twice with dielectric-dependent PBE0, 6 runs (118 atoms): 240 to 403 s each on 16 vCPUs (AMD EPYC, Intel Xeon).", "melt and quench of the insulator on the channel with PET-MAD, 10 runs (274 atoms): 779 to 1,994 s each on 16 vCPUs (AMD EPYC, Intel Xeon).", "r²SCAN relaxation of the stack in our DFT code, 10 runs (274 atoms): 338 to 673 s each on 16 vCPUs (AMD EPYC, Intel Xeon)."]}